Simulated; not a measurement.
{"formula": "C14H17NO2S3", "space_group": "P-1", "property": "effective masses", "method": {"name": "r²SCAN+rVV10 without spin–orbit coupling or phonons, as the bare bands' conductivity masses, averaged over each edge's carriers at 300 K", "program": "The DFT code and BoltzTraP2 26.3.1"}, "notes": ["A carrier's mass is the harmonic mean over directions.", "The distance to the next band is the least at one k-point, among the states within 0.1 eV of the edge.", "A density-of-states mass gives the effective density of states at 300 K, and can lie under the conductivity mass where a band isn't parabolic.", "Values are capped at 50 mₑ. A heavier mass is only rough, and the interpolation's noise can make it far too light.", "Coordinates of k are in the reciprocal axes of the conventional cell.", "The remaining notes are on the crystal's structure and ground state.", "In a crystal of molecules, the gap in r²SCAN+rVV10 was typically 35 to 45% narrower than by G₀W₀ in our tests."], "values": {"electron_mass_mₑ": 18, "electron_masses_by_direction_mₑ": {"at 15° from b": 10, "at 16° from the normal to the ab plane": 25, "at 18° from the normal to the bc plane": 32}, "electron_density_of_states_mass_mₑ": 8.5, "effective_density_of_conduction_states_at_300_K_per_cm3": 6.2e+20, "conduction_bottom_at": "zone-boundary point k = (0.5, 0, 0)", "distance_to_the_next_conduction_band_eV": 0.03, "hole_mass_mₑ": 15, "hole_masses_by_direction_mₑ": {"at 3° from b": 7.9, "at 4° from the normal to the ab plane": 15, "at 2° from the normal to the bc plane": "over 50"}, "hole_density_of_states_mass_mₑ": 9.8, "effective_density_of_valence_states_at_300_K_per_cm3": 7.7e+20, "valence_top_at": "zone-boundary point k = (0, 0.5, −0.5)", "distance_to_the_next_valence_band_eV": 0.0}, "structure": {"cell": {"a": 8.443, "b": 9.553, "c": 9.601, "alpha": 103.86, "beta": 90.07, "gamma": 107.44}, "sites": [["C", "2i", 0.0114, 0.2604, 0.3809], ["C", "2i", 0.029, 0.1258, 0.2955], ["C", "2i", 0.0767, 0.9483, 0.8296], ["C", "2i", 0.1104, 0.6815, 0.6554], ["C", "2i", 0.1601, 0.0639, 0.3366], ["C", "2i", 0.198, 0.8911, 0.8689], ["C", "2i", 0.2113, 0.458, 0.9205], ["C", "2i", 0.2153, 0.7588, 0.7797], ["C", "2i", 0.3243, 0.6026, 0.3407], ["C", "2i", 0.3415, 0.5575, 0.1805], ["C", "2i", 0.3396, 0.6823, 0.1083], ["C", "2i", 0.4735, 0.7412, 0.4065], ["C", "2i", 0.4869, 0.8685, 0.3326], ["C", "2i", 0.4899, 0.8196, 0.1686], ["H", "2i", 0.0659, 0.0539, 0.8956], ["H", "2i", 0.0928, 0.3185, 0.4785], ["H", "2i", 0.127, 0.579, 0.5887], ["H", "2i", 0.1308, 0.9438, 0.2831], ["H", "2i", 0.1728, 0.0786, 0.453], ["H", "2i", 0.2242, 0.7121, 0.1303], ["H", "2i", 0.2069, 0.6285, 0.359], ["H", "2i", 0.2809, 0.1238, 0.3046], ["H", "2i", 0.2814, 0.9516, 0.9646], ["H", "2i", 0.3225, 0.5096, 0.3888], ["H", "2i", 0.4135, 0.2932, 0.6046], ["H", "2i", 0.3816, 0.9124, 0.3579], ["H", "2i", 0.3958, 0.2085, 0.8599], ["H", "2i", 0.4004, 0.0365, 0.6253], ["H", "2i", 0.4592, 0.5326, 0.163], ["H", "2i", 0.4624, 0.7802, 0.5216], ["H", "2i", 0.4887, 0.9137, 0.1242], ["O", "2i", 0.406, 0.5892, 0.6952], ["O", "2i", 0.4811, 0.1727, 0.1157], ["N", "2i", 0.3236, 0.6034, 0.9503], ["S", "2i", 0.1114, 0.3494, 0.7661], ["S", "2i", 0.1793, 0.3933, 0.0754], ["S", "2i", 0.3814, 0.6968, 0.8184]], "relaxed_in": "r²SCAN+rVV10", "starting_structure": "a measured one from the Crystallography Open Database"}, "ground_state": {"method": "r²SCAN+rVV10", "program": "dft", "energy_above_hull_meV_per_atom": 175, "magnetic_order": "none"}, "notes_on_the_results": {"notes": ["Holes, whose edge lies at the zone-boundary point k = (0, 0.5, −0.5): 7.90 mₑ at 3° from b, 15.2 at 4° from the normal to the ab plane and 240 at 2° from the normal to the bc plane, with a harmonic mean of 15.2. Their density-of-states mass, with all bands and valleys, is 9.80 mₑ. At the edge's own wavevector, the next band lies 0.08 eV lower. Among the states within 0.1 eV of the edge, that vertical distance falls to zero.", "The remaining notes are on the crystal's structure and ground state.", "Its volume ends 6% smaller than in the measured structure from which it began. The calculation leaves out thermal and zero-point expansion."], "on_the_method": {"known_error": "We have no test on crystals of molecules or on bands as narrow as its electrons' and holes', whose masses depend strongly on the functional, and whose real carriers often hop as small polarons."}}, "run_times": {"this_property": ["r²SCAN+rVV10 single point with band energies, 4 runs (74 atoms, 18 k-points): from 30 s (bands at 50 k-points) to 97 s (bands at 320 k-points) on 16 vCPUs (Intel Xeon), summing to 4.3 min.", "BoltzTraP2, band interpolation and Boltzmann transport (74 atoms, 5 bands, 181 irreducible k-points): 3 s on 4 vCPUs (AMD EPYC).", "Together these used 70 vCPU-minutes."]}}